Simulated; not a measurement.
{"formula": "NdBi2O4Br", "space_group": "P4/mmm", "property": "electric field gradients and quadrupole couplings", "method": {"name": "r²SCAN", "program": "our DFT code", "known_error": "In our tests on 74 crystals, 83 quadrupole couplings of various elements lay typically 10% from the measured ones, and within 25% four times in five, though small ones can be far off."}, "notes": ["The gradients are for atoms at rest. Vzz is the tensor's principal value of largest size. A coupling is the size of eQVzz/h, for the isotope's tabulated quadrupole moment Q (Stone, IAEA, INDC(NDS)-0833, 2021, and for Bi arXiv:2503.19488). The gradients are calculated with harder PAW data than usual, which can change the gradients at elements other than Bi by about a tenth.", "Spin–orbit coupling is left out, which can move the gradients at and beside Bi. In our tests it moved some heavy elements' by next to nothing, and Bi's in Bi₂Se₃ by over half.", "Any hyperfine field from the 4f moments of Nd is left out.", "The remaining notes are on the crystal's structure and ground state.", "Nd is calculated as trivalent, with its 4f electrons held in the core, so their moment and levels are left out. Its PAW file is pslibrary's, regenerated with an added f projector that was set by agreement with VASP.", "The gap in r²SCAN is typically 20 to 30% too narrow, by our tests.", "With spin–orbit coupling a gap in r²SCAN is usually too narrow, so it needn't be nearer the real one than the gap without.", "The ground state's values with spin–orbit coupling are our DFT code's without it, plus the changes that VASP finds in r²SCAN, since our DFT code can't add it with our PAW files that hold 4f electrons in the core."], "caution": "Some of these results are doubtful; see the notes after them.", "values": {"sites": {"Nd": {"Vzz_1e21_V_per_m2": null}, "Bi": {"Vzz_1e21_V_per_m2": -19.8, "asymmetry": 0.0, "Vzz_axis": "along c", "isotope": "209Bi", "quadrupole_coupling_size_MHz": 202, "highest_NQR_line_MHz": 33.7}, "O": {"Vzz_1e21_V_per_m2": 7.46, "asymmetry": 0.87, "isotope": "17O", "quadrupole_coupling_size_MHz": 4.62, "highest_NQR_line_MHz": 1.25}, "Br": {"Vzz_1e21_V_per_m2": 1.64, "asymmetry": 0.0, "isotope": "79Br", "quadrupole_coupling_size_MHz": 12.2, "highest_NQR_line_MHz": 6.12}}}, "structure": {"cell": {"a": 3.945, "c": 9.344}, "sites": [["Nd", "1a", 0, 0, 0], ["Bi", "2h", 0.5, 0.5, 0.272], ["O", "4i", 0, 0.5, 0.1571], ["Br", "1b", 0, 0, 0.5]], "relaxed_in": "r²SCAN", "starting_structure": "a measured one from the Crystallography Open Database"}, "ground_state": {"method": "r²SCAN", "program": "our DFT code", "energy_above_hull_meV_per_atom": 0, "magnetic_order_without_4f_moments": "none"}, "notes_on_the_results": {"notes": ["In 10²¹ V/m², Vzz comes out as −8.64 (asymmetry 0.00) at Nd. That isn't given as a value, since the 4f electrons are frozen as a round shell, which leaves out their own gradient.", "By Löwdin's projections, Bi's p orbital along the axis of Vzz holds 0.66 electrons, and the two across it 0.54 each on average. These counts move charge from anions to cations, so they compare only between sites with like neighbours, and to about 0.03 electron. In our tests an imbalance of under 0.2 electron followed the gradient poorly.", "Where the asymmetry is near 1, Vzz's sign and axis say little.", "The remaining notes are on the crystal's structure and ground state.", "The ground state's band edges weren't searched for again with spin–orbit coupling, so its gap with that may be too wide."]}, "run_times": {"this_property": ["Our DFT code, r²SCAN single point with electric field gradients (8 atoms, 256 k-points, 800 eV cutoff): 9 s on 4 vCPUs (AMD EPYC).", "Our DFT code, r²SCAN single point (8 atoms, 256 k-points): 7 s on 4 vCPUs (AMD EPYC).", "Together these used 64 vCPU-seconds."]}}